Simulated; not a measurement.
{"formula": "Y3Ni2Au", "space_group": "P4/mmm", "property": "plasma frequency and Fermi velocity", "method": {"name": "r²SCAN", "program": "The DFT code and BoltzTraP2 26.3.1", "known_error": "In our tests on 28 metals, its plasma frequencies missed the measured ones by 13% in the median and were mostly too high, most of all in the magnets Fe and FeSn, at 1.7 and 2.6 times the measured."}, "notes": ["BoltzTraP2 interpolated the bands from 2610 irreducible k-points. The sums over the Fermi surface are at 300 K, without spin–orbit coupling. The plasma frequency is Drude's, unscreened. All electrons are taken to have one mean free path λ, which isn't calculated. Correlations that make electrons heavier are left out."], "structure": {"cell": {"a": 3.427, "c": 10.449}, "sites": [["Y", "1a", 0, 0, 0], ["Y", "2g", 0, 0, 0.3181], ["Ni", "2h", 0.5, 0.5, 0.1598], ["Au", "1d", 0.5, 0.5, 0.5]], "relaxed_in": "r²SCAN", "starting_structure": "a calculated one from the Alexandria database"}, "values": {"plasma_frequency_eV": 5.43, "rms_fermi_velocity_1e5_m_per_s": 5.79, "resistivity_times_mean_free_path_1e-16_ohm_m2": 10.1, "lowest_plasma_frequency_eV": 4.91, "highest_plasma_frequency_eV": 5.67, "resistivity_times_mean_free_path_along_best_axis_1e-16_ohm_m2": 9.41, "resistivity_times_mean_free_path_along_worst_axis_1e-16_ohm_m2": 11.6}, "ground_state": {"method": "r²SCAN", "program": "dft", "energy_above_hull_meV_per_atom": 65, "magnetic_order": "none"}, "notes_on_the_results": {"notes": ["The plasma frequency is 5.67 eV in the ab plane and 4.91 along c, with a root mean square of 5.43. On their own k-mesh, these sums have 0.69 states per eV and atom at the Fermi level.", "The resistivity times λ is 9.41 × 10⁻¹⁶ Ω m² in the ab plane and 11.6 along c, with a harmonic mean of 10.1."]}, "run_times": {"this_property": ["r²SCAN single point with band energies, 2 runs (6 atoms, 384 k-points): 14 s (bands at 180 k-points) and 16 s (bands at 72 k-points) on 4 vCPUs (AMD EPYC).", "r²SCAN single point with band energies, 8 runs (6 atoms, 384 k-points): from 5 s (bands at 320 k-points) to 20 s (bands at 1,305 k-points) on 16 vCPUs (AMD EPYC), summing to 82 s.", "BoltzTraP2, band interpolation and Boltzmann transport, 5 runs (6 atoms, 6 bands): from 8 s (72 irreducible k-points) to 68 s (2,610 irreducible k-points) on 4 vCPUs (AMD EPYC), summing to 1.8 min.", "Together these used 31 vCPU-minutes."]}}